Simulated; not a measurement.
{"formula": "Co20Al3B6", "space_group": "Fm-3m", "property": "phonon spectrum", "method": {"name": "harmonic phonons by finite displacements in r²SCAN", "program": "The DFT code for the forces and phonopy 4.13 for the interpolation, with our own scripts for the force constants and sums", "known_error": "In our tests on crystals that r²SCAN makes magnetic metals, the highest optical frequency at Γ, without any longitudinal shift, was typically 4% from the measured one and at worst 19% (12 crystals), but it gave a stable ferromagnet (hcp Co) a large imaginary mode in two programs."}, "notes": ["The force constants are from frozen waves at 3 distinct wavevectors, on a superlattice that is at least 14 Å across.", "The electrons are smeared by 0.15 eV, which weakens any anomaly that comes from the Fermi surface.", "The sums over the modes are given whether or not the crystal survives to each temperature, and leave out anharmonicity, thermal expansion, the electrons' part and the spins' part.", "The k-points can move a metal's low modes far: in our tests a denser mesh raised one by half in one metal, and made a large imaginary one real in another.", "An instability that the Fermi surface causes between the calculated wavevectors could be missed, as could a weak one to a uniform strain.", "The Debye temperature is that of a Debye spectrum with the same mean frequency, and can lie far from the usual one, which rests on the sound waves.", "The dispersion's lines are in the reciprocal axes of the conventional cell, and run from Γ up to the wave that doubles the primitive cell. A point with * is interpolated, which is least sure for the lowest branches, and can make a real mode imaginary.", "The remaining notes are on the crystal's structure and ground state.", "r²SCAN puts the magnetic metals Cr, Fe and Co too low in energy beside many of their compounds, so one that has been made can seem unstable, most of all where that element is among its competing phases.", "r²SCAN can give a metal moments that are too large, or that the real one lacks, and can choose the wrong order."], "structure": {"cell": {"a": 10.398}, "sites": [["Co", "32f", 0.3824, 0.3824, 0.3824], ["Co", "48h", 0, 0.1719, 0.1719], ["Al", "4a", 0, 0, 0], ["Al", "8c", 0.25, 0.25, 0.25], ["B", "24e", 0.2757, 0, 0]], "relaxed_in": "r²SCAN", "starting_structure": "a calculated one from the Materials Project"}, "values": {"has_imaginary_modes": false, "highest_frequency_cm-1": 586, "optical_frequencies_at_gamma_cm-1": [130, 130, 130, 137, 137, 140, 140, 140, 140, 140, 140, 179, 180, 180, 180, 188, 188, 188, 190, 190, 190, 195, 195, 197, 197, 197, 202, 202, 202, 221, 221, 221, 221, 221, 221, 225, 232, 236, 236, 248, 260, 260, 260, 268, 268, 268, 286, 286, 286, 294, 294, 297, 297, 297, 305, 317, 317, 320, 320, 320, 328, 328, 328, 337, 337, 337, 452, 452, 452, 483, 497, 497, 545, 545, 545, 562, 562, 562, 577, 577, 577, 586, 586, 586], "frequencies_at_zone_boundary_cm-1": {"L": [86, 86, 94, 94, 99, 125, 125, 148, 152, 152, 155, 155, 162, 166, 169, 169, 172, 174, 177, 177, 191, 191, 192, 192, 196, 203, 203, 206, 206, 207, 207, 217, 221, 221, 221, 223, 224, 225, 225, 228, 236, 237, 237, 242, 252, 252, 259, 259, 265, 272, 275, 279, 279, 293, 293, 297, 304, 304, 310, 310, 318, 322, 322, 327, 330, 330, 342, 342, 357, 467, 478, 478, 478, 494, 494, 540, 552, 556, 556, 557, 557, 574, 574, 576, 576, 576, 584], "X": [96, 112, 112, 112, 112, 114, 140, 140, 143, 143, 154, 154, 156, 158, 160, 160, 172, 177, 177, 186, 189, 199, 199, 201, 201, 202, 206, 206, 208, 208, 216, 216, 217, 218, 218, 221, 223, 224, 224, 225, 229, 230, 239, 241, 247, 247, 247, 267, 267, 268, 278, 278, 282, 282, 283, 288, 301, 304, 305, 316, 323, 323, 324, 324, 328, 332, 349, 349, 355, 468, 484, 484, 491, 493, 498, 537, 543, 551, 551, 565, 565, 569, 569, 576, 577, 577, 580]}, "dispersion_cm-1": {"(ζ, 0, 0)": {"ζ = 0": [0, 0, 0, 130, 130, 130, 137, 137, 140, 140, 140, 140, 140, 140, 179, 180, 180, 180, 188, 188, 188, 190, 190, 190, 195, 195, 197, 197, 197, 202, 202, 202, 221, 221, 221, 221, 221, 221, 225, 232, 236, 236, 248, 260, 260, 260, 268, 268, 268, 286, 286, 286, 294, 294, 297, 297, 297, 305, 317, 317, 320, 320, 320, 327, 327, 327, 337, 337, 337, 452, 452, 452, 483, 497, 497, 545, 545, 545, 562, 562, 562, 577, 577, 577, 586, 586, 586], "ζ = 1/2*": [62, 62, 100, 110, 122, 123, 123, 134, 134, 148, 152, 155, 155, 160, 166, 166, 170, 180, 180, 184, 184, 189, 194, 199, 199, 199, 202, 202, 203, 204, 210, 210, 218, 218, 222, 222, 222, 223, 224, 225, 233, 239, 249, 256, 256, 257, 262, 266, 267, 267, 283, 283, 286, 286, 291, 294, 299, 300, 307, 318, 321, 321, 323, 327, 327, 331, 344, 344, 348, 461, 468, 468, 482, 497, 497, 541, 548, 548, 554, 563, 563, 573, 573, 578, 581, 583, 583], "ζ = 1": [96, 112, 112, 112, 112, 114, 140, 140, 143, 143, 154, 154, 156, 158, 160, 160, 172, 177, 177, 186, 189, 199, 199, 201, 201, 202, 206, 206, 208, 208, 216, 216, 217, 218, 218, 221, 223, 224, 224, 225, 229, 230, 239, 241, 247, 247, 247, 267, 267, 268, 278, 278, 282, 282, 283, 288, 301, 304, 305, 316, 323, 323, 324, 324, 328, 332, 349, 349, 355, 468, 484, 484, 491, 493, 498, 537, 543, 551, 551, 565, 565, 569, 569, 576, 577, 577, 580]}, "(ζ, ζ, 0)": {"ζ = 0": [0, 0, 0, 130, 130, 130, 137, 137, 140, 140, 140, 140, 140, 140, 179, 180, 180, 180, 188, 188, 188, 190, 190, 190, 195, 195, 197, 197, 197, 202, 202, 202, 221, 221, 221, 221, 221, 221, 225, 232, 236, 236, 248, 260, 260, 260, 268, 268, 268, 286, 286, 286, 294, 294, 297, 297, 297, 305, 317, 317, 320, 320, 320, 327, 327, 327, 337, 337, 337, 452, 452, 452, 483, 497, 497, 545, 545, 545, 562, 562, 562, 577, 577, 577, 586, 586, 586], "ζ = 1/2*": [72, 84, 100, 112, 120, 122, 123, 143, 143, 148, 150, 150, 156, 158, 162, 174, 176, 180, 180, 185, 188, 189, 192, 196, 198, 201, 204, 205, 206, 207, 213, 214, 218, 218, 219, 223, 224, 224, 225, 226, 237, 237, 242, 249, 253, 255, 259, 260, 265, 267, 276, 276, 281, 284, 294, 295, 301, 301, 313, 316, 317, 322, 322, 326, 329, 329, 343, 348, 354, 464, 477, 477, 482, 495, 496, 540, 546, 553, 556, 558, 562, 573, 574, 575, 576, 581, 582], "ζ = 1": [96, 112, 112, 112, 112, 114, 140, 140, 143, 143, 154, 154, 156, 158, 160, 160, 172, 177, 177, 186, 189, 199, 199, 201, 201, 202, 206, 206, 208, 208, 216, 216, 217, 218, 218, 221, 223, 224, 224, 225, 229, 230, 239, 241, 247, 247, 247, 267, 267, 268, 278, 278, 282, 282, 283, 288, 301, 304, 305, 316, 323, 323, 324, 324, 328, 332, 349, 349, 355, 468, 484, 484, 491, 493, 498, 537, 543, 551, 551, 565, 565, 569, 569, 576, 577, 577, 580]}, "(ζ, ζ, ζ)": {"ζ = 0": [0, 0, 0, 130, 130, 130, 137, 137, 140, 140, 140, 140, 140, 140, 179, 180, 180, 180, 188, 188, 188, 190, 190, 190, 195, 195, 197, 197, 197, 202, 202, 202, 221, 221, 221, 221, 221, 221, 225, 232, 236, 236, 248, 260, 260, 260, 268, 268, 268, 286, 286, 286, 294, 294, 297, 297, 297, 305, 317, 317, 320, 320, 320, 327, 327, 327, 337, 337, 337, 452, 452, 452, 483, 497, 497, 545, 545, 545, 562, 562, 562, 577, 577, 577, 586, 586, 586], "ζ = 1/4*": [47, 47, 95, 113, 120, 120, 127, 127, 143, 145, 145, 154, 154, 157, 170, 170, 177, 177, 183, 183, 190, 190, 190, 197, 197, 198, 200, 200, 203, 206, 206, 210, 219, 221, 221, 223, 223, 223, 226, 227, 236, 236, 246, 257, 257, 262, 263, 263, 270, 274, 280, 283, 283, 293, 293, 300, 301, 301, 313, 313, 319, 321, 321, 327, 329, 329, 340, 340, 349, 459, 465, 465, 481, 496, 496, 542, 548, 548, 557, 561, 561, 575, 575, 577, 582, 582, 585], "ζ = 1/2": [86, 86, 94, 94, 99, 125, 125, 148, 152, 152, 155, 155, 162, 166, 169, 169, 172, 174, 177, 177, 191, 191, 192, 192, 196, 203, 203, 206, 206, 207, 207, 217, 221, 221, 221, 223, 224, 225, 225, 228, 236, 237, 237, 242, 252, 252, 259, 259, 265, 272, 275, 279, 279, 293, 293, 297, 304, 304, 310, 310, 318, 322, 322, 327, 330, 330, 342, 342, 357, 467, 478, 478, 478, 494, 494, 540, 552, 556, 556, 557, 557, 574, 574, 576, 576, 576, 584]}}, "density_of_states": {"bin_width_cm-1": 40, "percent_of_modes": [0, 1, 5, 10, 13, 20, 11, 10, 10, 0, 0, 2, 4, 5, 9]}, "mean_frequency_cm-1": 289, "mean_frequency_by_element_cm-1": {"Co": 225, "Al": 274, "B": 509}, "debye_temperature_of_the_mean_frequency_K": 554, "widest_gap_cm-1": 95, "branch_groups": [{"branches": 69, "range_cm-1": [0, 357], "kinetic_energy_percent": {"Co": 85, "Al": 13}}, {"branches": 6, "range_cm-1": [452, 498], "kinetic_energy_percent": {"B": 89, "Co": 10}}, {"branches": 12, "range_cm-1": [537, 586], "kinetic_energy_percent": {"B": 92}}], "zero_point_energy_meV_per_atom": 53.7, "vibrational_free_energy_meV_per_atom": {"50 K": 54, "100 K": 52, "200 K": 42, "298 K": 24, "600 K": -71, "1000 K": -255}, "vibrational_entropy_J_per_K_mol_atoms": {"50 K": 0.8, "100 K": 4.7, "200 K": 14.1, "298 K": 21.8, "600 K": 37.6, "1000 K": 50.0}, "isochoric_heat_capacity_J_per_K_mol_atoms": {"50 K": 2.5, "100 K": 9.4, "200 K": 17.5, "298 K": 20.9, "600 K": 23.8, "1000 K": 24.5}, "isochoric_specific_heat_at_298_K_J_per_g_K": 0.457, "mean_on_site_force_constant_N_per_m": {"Co": 199, "Al": 130, "B": 171}, "rms_displacement_along_one_axis_at_298_K_Å": {"Co": 0.064, "Al": 0.081, "B": 0.073}, "rms_displacement_along_one_axis_at_0_K_Å": {"Co": 0.038, "Al": 0.051, "B": 0.058}}, "ground_state": {"method": "r²SCAN", "program": "dft", "energy_above_hull_meV_per_atom": 34, "magnetic_order": "ferromagnetic"}, "notes_on_the_results": {"notes": ["The zone's boundary is listed only where a wave doubles the cell. The softest mode there has 88% of its kinetic energy on Co, and moves the atoms mostly across the wavevector.", "The forces are those of its calculated ferromagnetic order at 0 K."]}, "run_times": {"this_property": ["r²SCAN single point, 7 runs (29 atoms, 8×8×8 k-mesh, spin-polarised): 35 s to 8.2 min each on 16 vCPUs (AMD EPYC), summing to 45 min.", "r²SCAN single point, 19 runs (58 atoms, 256 k-points, spin-polarised): 12 to 18 min each on 32 vCPUs (AMD EPYC), summing to 4.8 h.", "phonopy, phonon spectrum and thermal properties from given force constants (29 atoms): 2 s on 4 vCPUs (Intel Xeon).", "phonopy, phonon density of states from given force constants (29 atoms): 2 s on 4 vCPUs (Intel Xeon).", "phonopy, phonon dispersion from given force constants (29 atoms): 2 s on 4 vCPUs (Intel Xeon).", "Together these used 165 vCPU-hours."]}}